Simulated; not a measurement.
{"formula": "Zr2PtSi2", "space_group": "C2/m", "property": "orbital make-up of the electronic states", "method": {"name": "r²SCAN, with Löwdin's projections of the states", "program": "our DFT code", "known_error": "In our tests on 61 crystals, our DFT code and VASP agreed within 0.05 eV on a centre and 1 point on a share nine times in ten, but another choice of orbitals often changes a share by 10 to 60% of itself, and typically moves a centre by 0.1 eV, or by 0.3 for an early metal's d and 0.7 for a metal's p."}, "notes": ["Our DFT code projects the states on free atoms' orbitals, made orthogonal by Löwdin's method, and our own script averages over energy, so counts and shares are approximate.", "A shell's centre is the mean energy of the middle 80% of its filled states, over all its element's atoms, and its marks are the means around their 10% and 90% points. Its count includes its share of the bonds, so a formally empty shell has one too.", "Energies are from the Fermi level, and states are counted down to −12 eV, or −17 for Zr 4d and Si 3p. A shell may have gaps between its marks, so its centre is a mean and needn't be a level. Weight in a distant band can pull a mark far out, and the centre too.", "Densities of states are of both spins, and are converged to about 5%, except beside narrow peaks and in dips. Those at the Fermi level are averaged over about 0.1 eV, so beside a steep edge they take in its tail.", "The rest of the states lies in shells that aren't named, such as most elements' outer s, or in no orbital, as between the atoms. Most metals' empty p shells aren't projected on, so their neighbours' counts and shares take in part of that weight.", "These states are calculated without spin–orbit coupling, which would split Pt 5d."], "structure": {"cell": {"a": 10.202, "b": 3.968, "c": 9.568, "beta": 117.95}, "sites": [["Zr", "4i", 0.0111, 0, 0.1837], ["Zr", "4i", 0.1893, 0, 0.602], ["Pt", "4i", 0.2835, 0, 0.1451], ["Si", "4i", 0.3681, 0, 0.9359], ["Si", "4i", 0.4739, 0, 0.612]], "relaxed_in": "r²SCAN", "starting_structure": "a calculated one from the Alexandria database"}, "values": {"filled_shells": {"Zr 4d": {"electrons_per_atom": 3.1, "centre_eV": -2.39, "lower_mark_eV": -6.6, "upper_mark_eV": -0.4}, "Pt 5d": {"electrons_per_atom": 8.9, "centre_eV": -4.6, "lower_mark_eV": -6.5, "upper_mark_eV": -2.2}, "Si 3p": {"electrons_per_atom": 3.0, "centre_eV": -3.92, "lower_mark_eV": -7.3, "upper_mark_eV": -1.3}}, "states_at_the_fermi_level_per_eV_per_atom": 0.46, "mean_states_per_eV_per_atom_in_ranges_from_the_fermi_level": {"−1.5 to 0 eV": 0.53, "−0.3 to 0 eV": 0.45, "0 to 0.3 eV": 0.46, "0 to 1.5 eV": 0.42}, "shares_at_the_fermi_level_percent": {"Zr 4d": 70, "Si 3p": 12, "Pt 5d": 10, "the rest": 8}, "states_at_the_fermi_level_per_eV_per_atom_of_its_element": {"Zr 4d": 0.8, "Pt 5d": 0.23, "Si 3p": 0.14}}, "ground_state": {"method": "r²SCAN", "program": "our DFT code", "energy_above_hull_meV_per_atom": 40, "magnetic_order": "none"}, "notes_on_the_results": {"notes": ["Within 1.5 eV of the Fermi level the density of states, per eV and atom and averaged over about 0.1 eV, is highest (0.78) at −0.85 eV. Within 1.5 eV of the Fermi level it is lowest (0.20) at +0.90 eV.", "The remaining notes are on the crystal's structure and ground state.", "Another structure of this formula, one from Alexandria in space group Immm, lies 6 meV per atom below the crystal."]}, "run_times": {"this_property": ["Our DFT code, r²SCAN single point with density of states (10 atoms, 10×10×10 k-mesh, 18×18×18 k-mesh for the density of states): 81 s on 16 vCPUs (AMD EPYC)."]}}